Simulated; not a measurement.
{"formula": "Co(C2H8N2)(C2O4)", "space_group": "P-1", "property": "shifts of the vibrations at Γ with pressure", "method": {"name": "harmonic modes at Γ, from force constants by displacements in r²SCAN+rVV10, in cells with 2% less and more volume, with the shape and atoms relaxed, in the same magnetic order", "program": "The DFT code, with our own scripts for the modes and their slopes", "known_error": "We haven't tested a magnet's slopes against measurement, but in 14 insulators without moments, half of 62 measured slopes, all under 10 cm⁻¹ per GPa, were met within 0.4."}, "notes": ["A Grüneisen parameter is −d ln ν/d ln V, and a slope is that times the frequency over the bulk modulus, both at zero pressure and 0 K.", "In our tests, two codes' Grüneisen parameters differed by up to 0.15 for lines above 170 cm⁻¹, and mostly by up to 0.4 for those from 90 to 150, and none under 90 was compared. For a line near 90 cm⁻¹ that pressure softens fast, they were −5.9 and −4.4.", "Polar modes are taken at their transverse frequencies.", "The cell's angles change too, so the axes' changes needn't add up to the volume's.", "The remaining notes are on the crystal's structure and ground state.", "Without a U, the gap in r²SCAN+rVV10 of a compound with moments on an open d shell can be several times too narrow.", "r²SCAN+rVV10 can choose the wrong magnetic order, or give one to a crystal that really has none."], "values": {"highest_mode_slope_cm-1_per_GPa": 0.0, "highest_mode_gruneisen_parameter": 0.0, "least_gruneisen_parameter_of_modes_from_50_cm-1": null, "modes": [{"frequency_cm-1": 113, "symmetry": "Ag", "allowed_in": "Raman", "gruneisen_parameter": 0.7, "slope_cm-1_per_GPa": 2.7, "kinetic_energy_and_motion": "O 73%; turns C₂O₄ groups"}, {"frequency_cm-1": 151, "symmetry": "Au", "allowed_in": "infrared", "gruneisen_parameter": 0.8, "slope_cm-1_per_GPa": 4.3, "kinetic_energy_and_motion": "C 44%, Co 16%"}, {"frequency_cm-1": 160, "symmetry": "Ag", "allowed_in": "Raman", "gruneisen_parameter": 2.8, "slope_cm-1_per_GPa": 16.8, "kinetic_energy_and_motion": "H 43%, N 32%; turns C₂H₈N₂ groups"}, {"frequency_cm-1": 161, "symmetry": "Au", "allowed_in": "infrared", "gruneisen_parameter": 1.5, "slope_cm-1_per_GPa": 9.0, "kinetic_energy_and_motion": "C 47%, Co 16%; shifts C₂H₈N₂ groups"}, {"frequency_cm-1": 183, "symmetry": "Ag", "allowed_in": "Raman", "gruneisen_parameter": null, "slope_cm-1_per_GPa": null, "kinetic_energy_and_motion": "O 77%; turns C₂O₄ groups"}, {"frequency_cm-1": 189, "symmetry": "Au", "allowed_in": "infrared", "gruneisen_parameter": 0.38, "slope_cm-1_per_GPa": 2.6, "kinetic_energy_and_motion": "O 40%, Co 35%"}, {"frequency_cm-1": 199, "symmetry": "Ag", "allowed_in": "Raman", "gruneisen_parameter": 2.37, "slope_cm-1_per_GPa": 17.4, "kinetic_energy_and_motion": "C 31%, H 27%, N 25%; turns C₂H₈N₂ groups"}, {"frequency_cm-1": 206, "symmetry": "Au", "allowed_in": "infrared", "gruneisen_parameter": 0.52, "slope_cm-1_per_GPa": 4.0, "kinetic_energy_and_motion": "O 68%; bends C₂O₄ groups"}, {"frequency_cm-1": 218, "symmetry": "Au", "allowed_in": "infrared", "gruneisen_parameter": 1.86, "slope_cm-1_per_GPa": 15.0, "kinetic_energy_and_motion": "N 40%, H 29%, O 22%; bends C₂H₈N₂ groups"}, {"frequency_cm-1": 232, "symmetry": "Au", "allowed_in": "infrared", "gruneisen_parameter": 0.91, "slope_cm-1_per_GPa": 7.8, "kinetic_energy_and_motion": "Co 37%, O 37%, C 21%"}, {"frequency_cm-1": 238, "symmetry": "Ag", "allowed_in": "Raman", "gruneisen_parameter": 0.94, "slope_cm-1_per_GPa": 8.3, "kinetic_energy_and_motion": "O 89%; turns C₂O₄ groups"}, {"frequency_cm-1": 258, "symmetry": "Ag", "allowed_in": "Raman", "gruneisen_parameter": 0.53, "slope_cm-1_per_GPa": 5.1, "kinetic_energy_and_motion": "N 58%, C 15%; turns C₂H₈N₂ groups"}, {"frequency_cm-1": 296, "symmetry": "Au", "allowed_in": "infrared", "gruneisen_parameter": 1.21, "slope_cm-1_per_GPa": 13.2, "kinetic_energy_and_motion": "C 43%, Co 24%, N 16%; shifts C₂H₈N₂ groups"}, {"frequency_cm-1": 317, "symmetry": "Au", "allowed_in": "infrared", "gruneisen_parameter": 0.69, "slope_cm-1_per_GPa": 8.1, "kinetic_energy_and_motion": "Co 60%, O 27%; stretches Co–O"}, {"frequency_cm-1": 394, "symmetry": "Au", "allowed_in": "infrared", "gruneisen_parameter": 0.22, "slope_cm-1_per_GPa": 3.2, "kinetic_energy_and_motion": "O 95%; bends C₂O₄ groups"}, {"frequency_cm-1": 446, "symmetry": "Au", "allowed_in": "infrared", "gruneisen_parameter": 0.38, "slope_cm-1_per_GPa": 6.3, "kinetic_energy_and_motion": "N 47%, C 23%, H 19%; bends C₂H₈N₂ groups"}, {"frequency_cm-1": 467, "symmetry": "Au", "allowed_in": "infrared", "gruneisen_parameter": 0.26, "slope_cm-1_per_GPa": 4.4, "kinetic_energy_and_motion": "C 69%, O 22%; bends C₂O₄ groups"}, {"frequency_cm-1": 495, "symmetry": "Ag", "allowed_in": "Raman", "gruneisen_parameter": 0.17, "slope_cm-1_per_GPa": 3.1, "kinetic_energy_and_motion": "O 69%; bends C₂O₄ groups"}, {"frequency_cm-1": 538, "symmetry": "Ag", "allowed_in": "Raman", "gruneisen_parameter": 0.36, "slope_cm-1_per_GPa": 7.1, "kinetic_energy_and_motion": "N 49%, O 20%, H 19%; bends C₂H₈N₂ groups"}, {"frequency_cm-1": 595, "symmetry": "Ag", "allowed_in": "Raman", "gruneisen_parameter": 0.15, "slope_cm-1_per_GPa": 3.2, "kinetic_energy_and_motion": "O 83%, C 17%; bends C₂O₄ groups"}, {"frequency_cm-1": 608, "symmetry": "Au", "allowed_in": "infrared", "gruneisen_parameter": 0.31, "slope_cm-1_per_GPa": 6.9, "kinetic_energy_and_motion": "H 87%; bends C₂H₈N₂ groups"}, {"frequency_cm-1": 610, "symmetry": "Ag", "allowed_in": "Raman", "gruneisen_parameter": 0.17, "slope_cm-1_per_GPa": 3.8, "kinetic_energy_and_motion": "H 89%; bends C₂H₈N₂ groups"}, {"frequency_cm-1": 781, "symmetry": "Au", "allowed_in": "infrared", "gruneisen_parameter": 0.04, "slope_cm-1_per_GPa": 1.3, "kinetic_energy_and_motion": "O 67%, C 23%; bends C₂O₄ groups"}, {"frequency_cm-1": 808, "symmetry": "Au", "allowed_in": "infrared", "gruneisen_parameter": 0.12, "slope_cm-1_per_GPa": 3.5, "kinetic_energy_and_motion": "H 80%; bends C₂H₈N₂ groups"}, {"frequency_cm-1": 848, "symmetry": "Ag", "allowed_in": "Raman", "gruneisen_parameter": -0.03, "slope_cm-1_per_GPa": -0.9, "kinetic_energy_and_motion": "C 89%; bends C₂O₄ groups"}, {"frequency_cm-1": 904, "symmetry": "Ag", "allowed_in": "Raman", "gruneisen_parameter": 0.11, "slope_cm-1_per_GPa": 3.8, "kinetic_energy_and_motion": "O 74%, C 25%; stretches C–C"}, {"frequency_cm-1": 984, "symmetry": "Ag", "allowed_in": "Raman", "gruneisen_parameter": -0.04, "slope_cm-1_per_GPa": -1.3, "kinetic_energy_and_motion": "H 76%, C 18%; bends C₂H₈N₂ groups"}, {"frequency_cm-1": 993, "symmetry": "Ag", "allowed_in": "Raman", "gruneisen_parameter": 0.13, "slope_cm-1_per_GPa": 4.6, "kinetic_energy_and_motion": "C 41%, H 34%, N 25%"}, {"frequency_cm-1": 1029, "symmetry": "Au", "allowed_in": "infrared", "gruneisen_parameter": 0.14, "slope_cm-1_per_GPa": 5.4, "kinetic_energy_and_motion": "N 50%, C 38%; stretches C–N"}, {"frequency_cm-1": 1071, "symmetry": "Ag", "allowed_in": "Raman", "gruneisen_parameter": 0.19, "slope_cm-1_per_GPa": 7.4, "kinetic_energy_and_motion": "C 61%, H 25%"}, {"frequency_cm-1": 1097, "symmetry": "Au", "allowed_in": "infrared", "gruneisen_parameter": 0.0, "slope_cm-1_per_GPa": 0.0, "kinetic_energy_and_motion": "H 93%; bends C₂H₈N₂ groups"}, {"frequency_cm-1": 1127, "symmetry": "Au", "allowed_in": "infrared", "gruneisen_parameter": 0.13, "slope_cm-1_per_GPa": 5.6, "kinetic_energy_and_motion": "H 86%; bends C₂H₈N₂ groups"}, {"frequency_cm-1": 1193, "symmetry": "Ag", "allowed_in": "Raman", "gruneisen_parameter": 0.08, "slope_cm-1_per_GPa": 3.5, "kinetic_energy_and_motion": "H 56%, C 31%; bends C₂H₈N₂ groups"}, {"frequency_cm-1": 1322, "symmetry": "Ag", "allowed_in": "Raman", "gruneisen_parameter": 0.08, "slope_cm-1_per_GPa": 3.9, "kinetic_energy_and_motion": "H 71%, C 26%; bends C₂H₈N₂ groups"}, {"frequency_cm-1": 1343, "symmetry": "Au", "allowed_in": "infrared", "gruneisen_parameter": 0.06, "slope_cm-1_per_GPa": 3.0, "kinetic_energy_and_motion": "H 45%, C 28%, O 24%"}, {"frequency_cm-1": 1346, "symmetry": "Au", "allowed_in": "infrared", "gruneisen_parameter": 0.09, "slope_cm-1_per_GPa": 4.3, "kinetic_energy_and_motion": "H 37%, C 31%, O 30%"}, {"frequency_cm-1": 1379, "symmetry": "Ag", "allowed_in": "Raman", "gruneisen_parameter": 0.03, "slope_cm-1_per_GPa": 1.6, "kinetic_energy_and_motion": "H 93%; bends C₂H₈N₂ groups"}, {"frequency_cm-1": 1397, "symmetry": "Ag", "allowed_in": "Raman", "gruneisen_parameter": 0.06, "slope_cm-1_per_GPa": 3.2, "kinetic_energy_and_motion": "H 74%, C 26%; bends C₂H₈N₂ groups"}, {"frequency_cm-1": 1410, "symmetry": "Au", "allowed_in": "infrared", "gruneisen_parameter": 0.0, "slope_cm-1_per_GPa": 0.1, "kinetic_energy_and_motion": "H 82%; bends C₂H₈N₂ groups"}, {"frequency_cm-1": 1440, "symmetry": "Ag", "allowed_in": "Raman", "gruneisen_parameter": 0.11, "slope_cm-1_per_GPa": 6.0, "kinetic_energy_and_motion": "C 64%, O 35%; stretches C–O symmetrically"}, {"frequency_cm-1": 1485, "symmetry": "Ag", "allowed_in": "Raman", "gruneisen_parameter": -0.03, "slope_cm-1_per_GPa": -1.5, "kinetic_energy_and_motion": "H 93%; bends C₂H₈N₂ groups"}, {"frequency_cm-1": 1497, "symmetry": "Au", "allowed_in": "infrared", "gruneisen_parameter": -0.03, "slope_cm-1_per_GPa": -1.8, "kinetic_energy_and_motion": "H 92%; bends C₂H₈N₂ groups"}, {"frequency_cm-1": 1602, "symmetry": "Au", "allowed_in": "infrared", "gruneisen_parameter": 0.01, "slope_cm-1_per_GPa": 0.5, "kinetic_energy_and_motion": "C 42%, H 38%, O 18%; stretches C–O antisymmetrically"}, {"frequency_cm-1": 1612, "symmetry": "Ag", "allowed_in": "Raman", "gruneisen_parameter": 0.09, "slope_cm-1_per_GPa": 5.7, "kinetic_energy_and_motion": "C 76%, O 23%; stretches C–O antisymmetrically"}, {"frequency_cm-1": 1641, "symmetry": "Au", "allowed_in": "infrared", "gruneisen_parameter": 0.04, "slope_cm-1_per_GPa": 2.3, "kinetic_energy_and_motion": "H 56%, C 28%; bends C₂H₈N₂ groups"}, {"frequency_cm-1": 1649, "symmetry": "Ag", "allowed_in": "Raman", "gruneisen_parameter": 0.04, "slope_cm-1_per_GPa": 2.3, "kinetic_energy_and_motion": "H 94%; bends C₂H₈N₂ groups"}, {"frequency_cm-1": 3052, "symmetry": "Ag", "allowed_in": "Raman", "gruneisen_parameter": 0.08, "slope_cm-1_per_GPa": 8.8, "kinetic_energy_and_motion": "H 95%; stretches C–H symmetrically"}, {"frequency_cm-1": 3067, "symmetry": "Au", "allowed_in": "infrared", "gruneisen_parameter": 0.08, "slope_cm-1_per_GPa": 9.3, "kinetic_energy_and_motion": "H 95%; stretches C–H symmetrically"}, {"frequency_cm-1": 3109, "symmetry": "Ag", "allowed_in": "Raman", "gruneisen_parameter": 0.09, "slope_cm-1_per_GPa": 10.5, "kinetic_energy_and_motion": "H 91%; stretches C–H antisymmetrically"}, {"frequency_cm-1": 3131, "symmetry": "Au", "allowed_in": "infrared", "gruneisen_parameter": 0.09, "slope_cm-1_per_GPa": 10.1, "kinetic_energy_and_motion": "H 90%; stretches C–H antisymmetrically"}, {"frequency_cm-1": 3376, "symmetry": "Au", "allowed_in": "infrared", "gruneisen_parameter": -0.05, "slope_cm-1_per_GPa": -5.8, "kinetic_energy_and_motion": "H 95%; stretches N–H symmetrically"}, {"frequency_cm-1": 3378, "symmetry": "Ag", "allowed_in": "Raman", "gruneisen_parameter": -0.04, "slope_cm-1_per_GPa": -5.3, "kinetic_energy_and_motion": "H 95%; stretches N–H symmetrically"}, {"frequency_cm-1": 3464, "symmetry": "Ag", "allowed_in": "Raman", "gruneisen_parameter": 0.0, "slope_cm-1_per_GPa": -0.6, "kinetic_energy_and_motion": "H 92%; stretches N–H antisymmetrically"}, {"frequency_cm-1": 3466, "symmetry": "Au", "allowed_in": "infrared", "gruneisen_parameter": 0.0, "slope_cm-1_per_GPa": 0.0, "kinetic_energy_and_motion": "H 92%; stretches N–H antisymmetrically"}], "bulk_modulus_GPa": 27, "percent_change_of_axes_for_1_percent_of_volume": {"a": 0.42, "b": 0.12, "c": 0.22}}, "structure": {"cell": {"a": 5.409, "b": 5.468, "c": 5.745, "alpha": 105.33, "beta": 94.31, "gamma": 101.52}, "sites": [["N", "2i", 0.3023, 0.1369, 0.2997], ["H", "2i", 0.2245, 0.8592, 0.4902], ["H", "2i", 0.2514, 0.2725, 0.4353], ["H", "2i", 0.4218, 0.7884, 0.2599], ["H", "2i", 0.4575, 0.2323, 0.2418], ["Co", "1a", 0, 0, 0], ["C", "2i", 0.0974, 0.493, 0.9083], ["C", "2i", 0.3817, 0.9427, 0.4061], ["O", "2i", 0.1632, 0.6895, 0.8332], ["O", "2i", 0.1752, 0.2869, 0.847]], "relaxed_in": "r²SCAN+rVV10", "starting_structure": "a measured one from the Crystallography Open Database"}, "ground_state": {"method": "r²SCAN+rVV10", "program": "dft", "energy_above_hull_meV_per_atom": 104, "magnetic_order": "antiferromagnetic"}, "notes_on_the_results": {"notes": ["The line at 183 cm⁻¹ moves too unevenly on the two sides to have a single slope. Squeezing and stretching give Grüneisen parameters of 1.80 and 0.93. Any other figure for such a line is the mean of the two sides', and counts as no value.", "A separate calculation of its harmonic spectrum, by frozen waves, found no imaginary mode at its own wavevectors.", "The remaining notes are on the crystal's structure and ground state.", "The crystal's relaxation began in space group C2/m with 19 atoms in the primitive cell, and didn't keep that symmetry."]}, "run_times": {"this_property": ["r²SCAN+rVV10 relaxation in a fixed cell, 11 runs (38 atoms, 140 k-points, spin-polarised): from 2.0 min (4 steps) to 5.8 min (6 steps) on 16 vCPUs (Intel Xeon), summing to 37 min.", "r²SCAN+rVV10 finite-difference Γ-point phonons with their ground state, 3 runs (38 atoms, 48 k-points, spin-polarised): 10 to 43 min each on 16 vCPUs, summing to 65 min.", "Together these used 27 vCPU-hours."]}}